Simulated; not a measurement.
{"formula": "Sr3P14", "space_group": "P2_1/c", "property": "infrared spectrum", "method": {"name": "r²SCAN, from the harmonic vibrations at Γ and the Born charges", "program": "dft", "known_error": "In our tests of r²SCAN on 200 measured infrared and Raman lines of 41 crystals, half of the frequencies were within 1.6% and nine in ten within 7%, soft ones worst, but no intensity was compared with a measurement."}, "notes": ["By symmetry, the optical modes are 24Ag + 24Bg, seen in Raman spectra alone; and 26Au + 25Bu, seen in infrared spectra alone.", "Only a few kinds of bond are examined in naming a mode's motion, so it may also stretch others.", "The lines are at their harmonic, transverse frequencies. Stability away from Γ wasn't calculated. Intensities are areas, averaged over directions and for a mole of the formula as it's written. A relative one has the largest as 100, and is null where symmetry forbids the line. Brackets give the direction of the field that is absorbed. Only the main shares of the kinetic energy are given.", "The remaining notes are on the crystal's structure and ground state.", "The gap in r²SCAN is typically 20 to 30% too narrow, by our tests."], "structure": {"cell": {"a": 6.386, "b": 12.804, "c": 11.782, "beta": 122.72}, "sites": [["Sr", "2a", 0, 0, 0], ["Sr", "4e", 0.1954, 0.1578, 0.3872], ["P", "4e", 0.0273, 0.1472, 0.6461], ["P", "4e", 0.2454, 0.2273, 0.1376], ["P", "4e", 0.2526, 0.0021, 0.684], ["P", "4e", 0.2792, 0.0822, 0.859], ["P", "4e", 0.3796, 0.7079, 0.7287], ["P", "4e", 0.3888, 0.6758, 0.5485], ["P", "4e", 0.4266, 0.5516, 0.8186]], "relaxed_in": "r²SCAN", "starting_structure": "a calculated one from the Materials Project"}, "values": {"infrared_active_lines": 51, "strongest_line_cm-1": 115, "its_intensity_km_per_mol": 277, "total_intensity_km_per_mol": 1824, "highest_polar_longitudinal_frequency_cm-1": 471, "lines": [{"frequency_cm-1": 36, "symmetry": "Au (∥ b)", "relative_intensity": 4, "raman_active": false, "kinetic_energy": "Sr 78%, P 22%"}, {"frequency_cm-1": 47, "symmetry": "Ag", "relative_intensity": null, "raman_active": true, "kinetic_energy": "Sr 60%, P 40%"}, {"frequency_cm-1": 50, "symmetry": "Ag", "relative_intensity": null, "raman_active": true, "kinetic_energy": "Sr 67%, P 33%"}, {"frequency_cm-1": 51, "symmetry": "Bu (⊥ b)", "relative_intensity": 14, "raman_active": false, "kinetic_energy": "P 76%, Sr 24%", "motion": "turns P₇ groups"}, {"frequency_cm-1": 53, "symmetry": "Bg", "relative_intensity": null, "raman_active": true, "kinetic_energy": "Sr 81%, P 19%"}, {"frequency_cm-1": 55, "symmetry": "Bu (⊥ b)", "relative_intensity": 23, "raman_active": false, "kinetic_energy": "Sr 82%, P 18%"}, {"frequency_cm-1": 55, "symmetry": "Ag", "relative_intensity": null, "raman_active": true, "kinetic_energy": "P 85%", "motion": "shifts P₇ groups"}, {"frequency_cm-1": 55, "symmetry": "Au (∥ b)", "relative_intensity": 0, "raman_active": false, "kinetic_energy": "P 73%, Sr 27%", "motion": "shifts P₇ groups"}, {"frequency_cm-1": 66, "symmetry": "Bg", "relative_intensity": null, "raman_active": true, "kinetic_energy": "P 70%, Sr 30%"}, {"frequency_cm-1": 70, "symmetry": "Au (∥ b)", "relative_intensity": 2, "raman_active": false, "kinetic_energy": "Sr 82%, P 18%"}, {"frequency_cm-1": 70, "symmetry": "Ag", "relative_intensity": null, "raman_active": true, "kinetic_energy": "P 85%"}, {"frequency_cm-1": 75, "symmetry": "Ag", "relative_intensity": null, "raman_active": true, "kinetic_energy": "Sr 56%, P 44%"}, {"frequency_cm-1": 76, "symmetry": "Bu (⊥ b)", "relative_intensity": 22, "raman_active": false, "kinetic_energy": "Sr 91%"}, {"frequency_cm-1": 81, "symmetry": "Au (∥ b)", "relative_intensity": 11, "raman_active": false, "kinetic_energy": "P 63%, Sr 37%"}, {"frequency_cm-1": 83, "symmetry": "Bg", "relative_intensity": null, "raman_active": true, "kinetic_energy": "P 82%, Sr 18%"}, {"frequency_cm-1": 84, "symmetry": "Au (∥ b)", "relative_intensity": 6, "raman_active": false, "kinetic_energy": "P 73%, Sr 27%", "motion": "shifts P₇ groups"}, {"frequency_cm-1": 84, "symmetry": "Bu (⊥ b)", "relative_intensity": 28, "raman_active": false, "kinetic_energy": "Sr 52%, P 48%"}, {"frequency_cm-1": 90, "symmetry": "Bg", "relative_intensity": null, "raman_active": true, "kinetic_energy": "P 94%"}, {"frequency_cm-1": 91, "symmetry": "Au (∥ b)", "relative_intensity": 47, "raman_active": false, "kinetic_energy": "P 61%, Sr 39%"}, {"frequency_cm-1": 91, "symmetry": "Bu (⊥ b)", "relative_intensity": 1, "raman_active": false, "kinetic_energy": "P 87%", "motion": "turns P₇ groups"}, {"frequency_cm-1": 93, "symmetry": "Bu (⊥ b)", "relative_intensity": 15, "raman_active": false, "kinetic_energy": "Sr 51%, P 49%"}, {"frequency_cm-1": 94, "symmetry": "Bg", "relative_intensity": null, "raman_active": true, "kinetic_energy": "Sr 70%, P 30%"}, {"frequency_cm-1": 97, "symmetry": "Ag", "relative_intensity": null, "raman_active": true, "kinetic_energy": "P 78%, Sr 22%"}, {"frequency_cm-1": 98, "symmetry": "Ag", "relative_intensity": null, "raman_active": true, "kinetic_energy": "P 87%"}, {"frequency_cm-1": 101, "symmetry": "Bg", "relative_intensity": null, "raman_active": true, "kinetic_energy": "P 65%, Sr 35%"}, {"frequency_cm-1": 103, "symmetry": "Au (∥ b)", "relative_intensity": 1, "raman_active": false, "kinetic_energy": "Sr 55%, P 45%"}, {"frequency_cm-1": 104, "symmetry": "Bu (⊥ b)", "relative_intensity": 25, "raman_active": false, "kinetic_energy": "Sr 55%, P 45%"}, {"frequency_cm-1": 106, "symmetry": "Bg", "relative_intensity": null, "raman_active": true, "kinetic_energy": "P 76%, Sr 24%"}, {"frequency_cm-1": 108, "symmetry": "Au (∥ b)", "relative_intensity": 2, "raman_active": false, "kinetic_energy": "Sr 67%, P 33%"}, {"frequency_cm-1": 114, "symmetry": "Au (∥ b)", "relative_intensity": 1, "raman_active": false, "kinetic_energy": "Sr 77%, P 23%"}, {"frequency_cm-1": 115, "symmetry": "Bu (⊥ b)", "relative_intensity": 100, "raman_active": false, "kinetic_energy": "Sr 56%, P 44%"}, {"frequency_cm-1": 120, "symmetry": "Ag", "relative_intensity": null, "raman_active": true, "kinetic_energy": "P 76%, Sr 24%", "motion": "turns P₇ groups"}, {"frequency_cm-1": 122, "symmetry": "Bg", "relative_intensity": null, "raman_active": true, "kinetic_energy": "P 80%, Sr 20%"}, {"frequency_cm-1": 123, "symmetry": "Au (∥ b)", "relative_intensity": 42, "raman_active": false, "kinetic_energy": "P 62%, Sr 38%"}, {"frequency_cm-1": 126, "symmetry": "Bu (⊥ b)", "relative_intensity": 7, "raman_active": false, "kinetic_energy": "P 53%, Sr 47%"}, {"frequency_cm-1": 133, "symmetry": "Bg", "relative_intensity": null, "raman_active": true, "kinetic_energy": "P 89%", "motion": "turns P₇ groups"}, {"frequency_cm-1": 135, "symmetry": "Au (∥ b)", "relative_intensity": 30, "raman_active": false, "kinetic_energy": "P 75%, Sr 25%", "motion": "turns P₇ groups"}, {"frequency_cm-1": 139, "symmetry": "Ag", "relative_intensity": null, "raman_active": true, "kinetic_energy": "P 80%, Sr 20%", "motion": "turns P₇ groups"}, {"frequency_cm-1": 140, "symmetry": "Bu (⊥ b)", "relative_intensity": 0, "raman_active": false, "kinetic_energy": "P 60%, Sr 40%"}, {"frequency_cm-1": 219, "symmetry": "Bu (⊥ b)", "relative_intensity": 15, "raman_active": false, "kinetic_energy": "P 99%", "motion": "bends P₇ groups"}, {"frequency_cm-1": 220, "symmetry": "Au (∥ b)", "relative_intensity": 2, "raman_active": false, "kinetic_energy": "P 98%", "motion": "bends P₇ groups"}, {"frequency_cm-1": 221, "symmetry": "Ag", "relative_intensity": null, "raman_active": true, "kinetic_energy": "P 100%", "motion": "bends P₇ groups"}, {"frequency_cm-1": 222, "symmetry": "Bg", "relative_intensity": null, "raman_active": true, "kinetic_energy": "P 99%", "motion": "bends P₇ groups"}, {"frequency_cm-1": 234, "symmetry": "Au (∥ b)", "relative_intensity": 0, "raman_active": false, "kinetic_energy": "P 99%", "motion": "bends P₇ groups"}, {"frequency_cm-1": 234, "symmetry": "Bu (⊥ b)", "relative_intensity": 61, "raman_active": false, "kinetic_energy": "P 95%", "motion": "bends P₇ groups"}, {"frequency_cm-1": 236, "symmetry": "Bg", "relative_intensity": null, "raman_active": true, "kinetic_energy": "P 99%", "motion": "bends P₇ groups"}, {"frequency_cm-1": 238, "symmetry": "Ag", "relative_intensity": null, "raman_active": true, "kinetic_energy": "P 94%", "motion": "bends P₇ groups"}, {"frequency_cm-1": 250, "symmetry": "Ag", "relative_intensity": null, "raman_active": true, "kinetic_energy": "P 99%", "motion": "bends P₇ groups"}, {"frequency_cm-1": 250, "symmetry": "Bu (⊥ b)", "relative_intensity": 30, "raman_active": false, "kinetic_energy": "P 95%", "motion": "bends P₇ groups"}, {"frequency_cm-1": 252, "symmetry": "Au (∥ b)", "relative_intensity": 24, "raman_active": false, "kinetic_energy": "P 96%", "motion": "bends P₇ groups"}, {"frequency_cm-1": 253, "symmetry": "Bg", "relative_intensity": null, "raman_active": true, "kinetic_energy": "P 97%", "motion": "bends P₇ groups"}, {"frequency_cm-1": 283, "symmetry": "Bg", "relative_intensity": null, "raman_active": true, "kinetic_energy": "P 100%", "motion": "bends P₇ groups"}, {"frequency_cm-1": 284, "symmetry": "Au (∥ b)", "relative_intensity": 7, "raman_active": false, "kinetic_energy": "P 98%", "motion": "bends P₇ groups"}, {"frequency_cm-1": 284, "symmetry": "Bu (⊥ b)", "relative_intensity": 9, "raman_active": false, "kinetic_energy": "P 99%", "motion": "bends P₇ groups"}, {"frequency_cm-1": 285, "symmetry": "Ag", "relative_intensity": null, "raman_active": true, "kinetic_energy": "P 100%", "motion": "bends P₇ groups"}, {"frequency_cm-1": 292, "symmetry": "Bu (⊥ b)", "relative_intensity": 3, "raman_active": false, "kinetic_energy": "P 99%", "motion": "bends P₇ groups"}, {"frequency_cm-1": 292, "symmetry": "Ag", "relative_intensity": null, "raman_active": true, "kinetic_energy": "P 100%", "motion": "bends P₇ groups"}, {"frequency_cm-1": 293, "symmetry": "Au (∥ b)", "relative_intensity": 0, "raman_active": false, "kinetic_energy": "P 99%", "motion": "bends P₇ groups"}, {"frequency_cm-1": 293, "symmetry": "Bg", "relative_intensity": null, "raman_active": true, "kinetic_energy": "P 99%", "motion": "bends P₇ groups"}, {"frequency_cm-1": 312, "symmetry": "Bu (⊥ b)", "relative_intensity": 0, "raman_active": false, "kinetic_energy": "P 99%", "motion": "stretches P–P antisymmetrically"}, {"frequency_cm-1": 313, "symmetry": "Au (∥ b)", "relative_intensity": 0, "raman_active": false, "kinetic_energy": "P 100%", "motion": "stretches P–P antisymmetrically"}, {"frequency_cm-1": 315, "symmetry": "Bg", "relative_intensity": null, "raman_active": true, "kinetic_energy": "P 100%", "motion": "bends P₇ groups"}, {"frequency_cm-1": 315, "symmetry": "Bu (⊥ b)", "relative_intensity": 0, "raman_active": false, "kinetic_energy": "P 100%", "motion": "bends P₇ groups"}, {"frequency_cm-1": 316, "symmetry": "Ag", "relative_intensity": null, "raman_active": true, "kinetic_energy": "P 100%", "motion": "bends P₇ groups"}, {"frequency_cm-1": 316, "symmetry": "Ag", "relative_intensity": null, "raman_active": true, "kinetic_energy": "P 100%", "motion": "stretches P–P"}, {"frequency_cm-1": 318, "symmetry": "Au (∥ b)", "relative_intensity": 0, "raman_active": false, "kinetic_energy": "P 99%", "motion": "bends P₇ groups"}, {"frequency_cm-1": 319, "symmetry": "Bg", "relative_intensity": null, "raman_active": true, "kinetic_energy": "P 100%", "motion": "stretches P–P antisymmetrically"}, {"frequency_cm-1": 340, "symmetry": "Ag", "relative_intensity": null, "raman_active": true, "kinetic_energy": "P 100%", "motion": "stretches P–P"}, {"frequency_cm-1": 341, "symmetry": "Bg", "relative_intensity": null, "raman_active": true, "kinetic_energy": "P 100%", "motion": "stretches P–P"}, {"frequency_cm-1": 343, "symmetry": "Bu (⊥ b)", "relative_intensity": 13, "raman_active": false, "kinetic_energy": "P 100%", "motion": "stretches P–P"}, {"frequency_cm-1": 343, "symmetry": "Au (∥ b)", "relative_intensity": 0, "raman_active": false, "kinetic_energy": "P 100%", "motion": "stretches P–P"}, {"frequency_cm-1": 386, "symmetry": "Au (∥ b)", "relative_intensity": 8, "raman_active": false, "kinetic_energy": "P 100%", "motion": "stretches P–P"}, {"frequency_cm-1": 387, "symmetry": "Ag", "relative_intensity": null, "raman_active": true, "kinetic_energy": "P 100%", "motion": "stretches P–P"}, {"frequency_cm-1": 387, "symmetry": "Bu (⊥ b)", "relative_intensity": 0, "raman_active": false, "kinetic_energy": "P 100%", "motion": "stretches P–P"}, {"frequency_cm-1": 388, "symmetry": "Bg", "relative_intensity": null, "raman_active": true, "kinetic_energy": "P 100%", "motion": "stretches P–P"}, {"frequency_cm-1": 415, "symmetry": "Bu (⊥ b)", "relative_intensity": 32, "raman_active": false, "kinetic_energy": "P 100%", "motion": "stretches P–P antisymmetrically"}, {"frequency_cm-1": 415, "symmetry": "Au (∥ b)", "relative_intensity": 15, "raman_active": false, "kinetic_energy": "P 100%", "motion": "stretches P–P antisymmetrically"}, {"frequency_cm-1": 415, "symmetry": "Ag", "relative_intensity": null, "raman_active": true, "kinetic_energy": "P 100%", "motion": "stretches P–P antisymmetrically"}, {"frequency_cm-1": 416, "symmetry": "Bg", "relative_intensity": null, "raman_active": true, "kinetic_energy": "P 100%", "motion": "stretches P–P antisymmetrically"}, {"frequency_cm-1": 419, "symmetry": "Au (∥ b)", "relative_intensity": 7, "raman_active": false, "kinetic_energy": "P 100%", "motion": "stretches P–P antisymmetrically"}, {"frequency_cm-1": 420, "symmetry": "Bg", "relative_intensity": null, "raman_active": true, "kinetic_energy": "P 100%", "motion": "stretches P–P antisymmetrically"}, {"frequency_cm-1": 424, "symmetry": "Bu (⊥ b)", "relative_intensity": 12, "raman_active": false, "kinetic_energy": "P 100%", "motion": "stretches P–P antisymmetrically"}, {"frequency_cm-1": 424, "symmetry": "Ag", "relative_intensity": null, "raman_active": true, "kinetic_energy": "P 100%", "motion": "stretches P–P antisymmetrically"}, {"frequency_cm-1": 431, "symmetry": "Bu (⊥ b)", "relative_intensity": 5, "raman_active": false, "kinetic_energy": "P 100%", "motion": "stretches P–P"}, {"frequency_cm-1": 433, "symmetry": "Ag", "relative_intensity": null, "raman_active": true, "kinetic_energy": "P 100%", "motion": "stretches P–P"}, {"frequency_cm-1": 433, "symmetry": "Au (∥ b)", "relative_intensity": 0, "raman_active": false, "kinetic_energy": "P 100%", "motion": "stretches P–P"}, {"frequency_cm-1": 433, "symmetry": "Bg", "relative_intensity": null, "raman_active": true, "kinetic_energy": "P 100%", "motion": "stretches P–P"}, {"frequency_cm-1": 453, "symmetry": "Ag", "relative_intensity": null, "raman_active": true, "kinetic_energy": "P 100%", "motion": "stretches P–P"}, {"frequency_cm-1": 453, "symmetry": "Bu (⊥ b)", "relative_intensity": 3, "raman_active": false, "kinetic_energy": "P 100%", "motion": "stretches P–P"}, {"frequency_cm-1": 453, "symmetry": "Au (∥ b)", "relative_intensity": 20, "raman_active": false, "kinetic_energy": "P 100%", "motion": "stretches P–P"}, {"frequency_cm-1": 455, "symmetry": "Bg", "relative_intensity": null, "raman_active": true, "kinetic_energy": "P 100%", "motion": "stretches P–P"}, {"frequency_cm-1": 462, "symmetry": "Au (∥ b)", "relative_intensity": 0, "raman_active": false, "kinetic_energy": "P 100%", "motion": "stretches P–P"}, {"frequency_cm-1": 463, "symmetry": "Bg", "relative_intensity": null, "raman_active": true, "kinetic_energy": "P 100%", "motion": "stretches P–P"}, {"frequency_cm-1": 464, "symmetry": "Bu (⊥ b)", "relative_intensity": 4, "raman_active": false, "kinetic_energy": "P 100%", "motion": "stretches P–P"}, {"frequency_cm-1": 466, "symmetry": "Ag", "relative_intensity": null, "raman_active": true, "kinetic_energy": "P 100%", "motion": "stretches P–P"}, {"frequency_cm-1": 468, "symmetry": "Au (∥ b)", "relative_intensity": 0, "raman_active": false, "kinetic_energy": "P 100%", "motion": "stretches P–P"}, {"frequency_cm-1": 471, "symmetry": "Bg", "relative_intensity": null, "raman_active": true, "kinetic_energy": "P 100%", "motion": "stretches P–P"}, {"frequency_cm-1": 471, "symmetry": "Bu (⊥ b)", "relative_intensity": 2, "raman_active": false, "kinetic_energy": "P 100%", "motion": "stretches P–P"}, {"frequency_cm-1": 473, "symmetry": "Ag", "relative_intensity": null, "raman_active": true, "kinetic_energy": "P 100%", "motion": "stretches P–P"}]}, "ground_state": {"method": "r²SCAN", "program": "dft", "energy_above_hull_meV_per_atom": 3, "magnetic_order": "none"}, "notes_on_the_results": {"notes": ["The Born charges, as means over directions and each element's atoms, are 2.82 for Sr and −0.60 for P. A line's dipole needn't follow from the mean Born charges, since their principal values run from 2.28 to 3.57 for Sr and from −1.52 to 0.66 for P."]}, "run_times": {"this_property": ["r²SCAN DFPT Γ-point phonons, permittivity and Born charges with their ground state (34 atoms, 24 k-points, further k-points of its own for the field's response): 5.3 min on 16 vCPUs (Intel Xeon)."]}}